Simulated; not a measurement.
{"formula": "Na3Tl3GeI8", "space_group": "R-3m", "property": "relaxed structure and formation energy", "method": {"name": "r²SCAN+rVV10", "program": "our DFT code"}, "notes": ["A learned potential took the relaxation's first steps, and DFT finished it. No distortion of lower symmetry was looked for, except any that an order of spins or orbitals brings, so the crystal may be unstable against one.", "The values with spin–orbit coupling rest on a further run, with no atom moved. All the others leave it out. In our tests on six compounds, our DFT code and VASP differed by 0.01 eV per atom on average in the coupling's effect on the formation energy.", "The hull is built from a list of measured and predicted phases of these elements, in the same method. Most of those were relaxed by a learned potential and then loosely by DFT, which in a few left the potential's cell as it was.", "Without spin–orbit coupling, which lowers free atoms of Tl, Pb, Bi and Po, the cohesive energy is too high.", "A label such as I1 counts that element's sites, in the structure's order.", "The formation energy is relative to bcc Na, hcp Tl, diamond Ge and solid I₂.", "Our list of phases has no other structure of this formula, so none was compared.", "Without spin–orbit coupling, the gap in r²SCAN+rVV10 of a halide of Tl or Pb is typically about 10% too narrow.", "With spin–orbit coupling a gap in r²SCAN+rVV10 is usually too narrow, so it needn't be nearer the real one than the gap without."], "structure": {"cell": {"a": 9.133, "c": 24.122}, "sites": [["Na", "9d", 0.5, 0, 0.5], ["Tl", "9e", 0.5, 0, 0], ["Ge", "3b", 0, 0, 0.5], ["I", "6c", 0, 0, 0.2406], ["I", "18h", 0.1598, 0.8402, 0.5708]], "relaxed_in": "r²SCAN+rVV10", "before_relaxation": {"source": "a calculated one from the Alexandria database", "space_group": "R-3m", "cell": {"a": 9.389, "c": 24.329}, "sites": [["Na", "9d", 0.5, 0, 0.5], ["Tl", "9e", 0.5, 0, 0], ["Ge", "3b", 0, 0, 0.5], ["I", "6c", 0, 0, 0.2408], ["I", "18h", 0.1573, 0.8427, 0.5703]]}}, "values": {"formation_energy_eV_per_atom": -0.91, "energy_above_hull_meV_per_atom": 37, "cohesive_energy_eV_per_atom": 2.65, "band_gap_eV": 2.64, "gap_is_direct": false, "least_direct_gap_eV": 2.85, "density_g_per_cm3": 5.06, "volume_Å3_per_atom": 38.72, "magnetic_order": "none", "formation_energy_with_spin_orbit_eV_per_atom": -0.867, "band_gap_with_spin_orbit_eV": 2.43, "least_direct_gap_with_spin_orbit_eV": 2.72, "dimensions_of_bonding": 3, "is_polar": false, "nearest_neighbours_Å": {"Ge–I": 3.05, "Na–I": 3.18, "Tl–I": 3.46}, "neighbours": {"Na": "6 I (2 at 3.18 and 4 at 3.19 Å) [NaI₆ octahedron, angles 84 to 96°]", "Tl": "6 I (2 at 3.46 and 4 at 3.47 Å) [TlI₆ octahedron, angles 78 to 102°]", "Ge": "6 I at 3.05 Å [GeI₆ octahedron]", "I1": "3 Na at 3.18 Å and 3 Tl at 3.46 Å", "I2": "1 Ge at 3.05 Å, 2 Na at 3.19 Å and 2 Tl at 3.47 Å"}, "lowest_mixture_of_other_formulas": [{"formula": "Tl4GeI6", "space_group": "P4/mnc", "share_of_atoms": 0.55, "formation_energy_eV_per_atom": -0.622, "structure_is_from": "the Materials Project"}, {"formula": "NaI", "space_group": "Fm-3m", "share_of_atoms": 0.4, "formation_energy_eV_per_atom": -1.472, "structure_is_from": "the Materials Project"}, {"formula": "GeI2", "space_group": "R-3m", "share_of_atoms": 0.05, "formation_energy_eV_per_atom": -0.307, "structure_is_from": "the Materials Project"}], "energy_above_that_mixture_meV_per_atom": 37}, "notes_on_the_results": {"notes": ["Through its 6 I, Na shares edges with 4 Na, 4 Tl and 2 Ge, and corners with 6 Tl. Through its 6 I, Tl shares edges with 4 Na, 4 Tl and 2 Ge, and corners with 6 Na. Through its 6 I, Ge shares edges with 6 Na and 6 Tl.", "No moments survive from a start with parallel spins.", "The band gap is indirect, from the zone-boundary point k = (0, 0, 1.5) to the zone-boundary point k = (0.5, 0, 0.5). The least direct gap lies at the zone-boundary point k = (0, 0, 1.5). Here k is in the reciprocal axes of the conventional cell."], "on_the_method": {"known_error": "On compounds with a large volume per atom in our tests, it missed measured formation enthalpies by 0.06 eV per atom and volumes by 1.7% on average. Its competing phases and elements may have used any of our builds. Put on one zero, their energies agreed within 0.13 meV per atom in nine of ten, but about one magnetic run in fifty ended in another state."}}, "run_times": {"relaxation_and_ground_state": ["The learned potential PET-MAD, first guess at the structure, which DFT may not use (15 atoms): 10 s on 4 vCPUs (AMD EPYC).", "Our DFT code, r²SCAN+rVV10 single point, 2 runs (15 atoms, 16 k-points): 11 s and 19 s (spin-polarised) on 4 vCPUs (Intel Xeon).", "Our DFT code, r²SCAN+rVV10 relaxation (15 atoms, 16 k-points, 6 steps): 25 s on 4 vCPUs (Intel Xeon).", "Our DFT code, r²SCAN+rVV10 relaxation (15 atoms, 4×4×4 k-mesh, 2 steps): 16 s on 16 vCPUs (Intel Xeon).", "Our DFT code, r²SCAN+rVV10 single point with band energies, 2 runs (15 atoms, 16 k-points): 9 s (bands at 20 k-points) and 10 s (bands at 30 k-points) on 16 vCPUs (Intel Xeon).", "Our DFT code, r²SCAN+rVV10+SOC single point with band energies, 2 runs (15 atoms, 16 k-points): 15 s (bands at 9 k-points) and 24 s (with a search for the band edges over many further k-points) on 16 vCPUs (Intel Xeon).", "Together these used 24 vCPU-minutes."]}}